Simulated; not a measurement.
{"material": "amorphous Sc₀.₆Ga₀.₄O₁.₅ on monolayer WSe₂", "family": "amorphous insulators on monolayer channels", "design": {"channel": "WSe2", "host": "Sc", "guest": "Ga", "share": 0.4, "nitrogen": 0}, "what": "one periodic stack of amorphous Sc₀.₆Ga₀.₄O₁.₅ and monolayer WSe₂, with two interfaces", "formula": "Ga21Sc31W12H8O82Se24", "method": "A stack is periodic, with one perfect trigonal prismatic sheet of 12 formula units between the two faces of a film of the insulator. The film was melted and quenched alone by the learned potential PET-MAD, with every mass set to 25 u, and four hydrogens on each face, which extra anions balance (two H₂O in an oxide). Restraints kept it within 21 Å, the anions apart, and each hydrogen on an anion near its face. That potential, with D3's dispersion, laid the sheet on the film and set the stack's height. Then r²SCAN+rVV10 relaxed its atoms for up to about eight steps at Γ, and r²SCAN at one other k-point lined up the sheet and the film's middle by the potentials at their atoms. The insulator's edges are medians over 6 cells of the glass alone, which PET-MAD quenched and r²SCAN relaxed. They are from PBE0 with 1/ε∞ of exact exchange, in one snapshot of PET-MAD's zero-point and 300 K vibrations. The sheet is cut from the 2H crystal, as r²SCAN+rVV10 relaxes that. Its edges are the free sheet's in HSE06, each moved as spin–orbit coupling moves r²SCAN's. The code is our DFT code, but for the crystal, the spin–orbit shifts and the glass's ε∞, which are VASP's.", "check_against_measurements": {"summary": "This method failed its check, against 20 barriers for holes by photoemission on MoS₂ and WS₂ of one or more layers. A change of insulator was 1.31 eV off (root mean square), where 0.5 was allowed and predicting no change gives 1.28. The values were 1.0 eV off, and the worst, one each of TiO₂ and ZnO, 2.5 eV. Three changes of channel on silica were 0.95 eV off, against 0.57. Six conduction edges by internal photoemission were from 0.4 eV too low to 1.4 eV too high. These figures are from before hydrogen was tethered to the anions in the melt. The channel's gap, which the barrier for electrons subtracts, is unchecked, as are the density, the permittivity and the bonds.", "properties": {}}, "caveats": ["The barriers rest on the dipoles of the film's faces, which the potential and the assumed amount of hydrogen set, and the standard errors leave that out. The potential feels no long-range field, and nothing keeps a film unpolarised. So a stack's barriers are for the film's middle, between faces whose own can differ by 2 eV. An insulator that is grown on a sheet may meet it quite differently, and its screening of the sheet's gap isn't included.", "A stack has a gap if r²SCAN gives it over 0.3 eV at its one k-point. The others are averaged in, and the mean is unsound if they are the majority.", "By our own rule, a cell is partly crystallised if its cations' strongest Bragg peak is over half a perfect crystal's. Glassy ones have 0.15 to 0.4 of it, and some lie between.", "The hybrid's gaps of these glasses can miss those of real films by about 2 eV either way. Silica's is 9.9 eV against a measured 8.9 (Afanas'ev and Stesmans, 2000).", "The quick quench leaves defects in some films, such as molecules of water, or silicon with under four anions."], "this_stack": {"electron_barrier_ev": 1.181, "hole_barrier_ev": 2.478, "r2scan_gap_at_one_k_point_ev": 2.225}, "mean_of_all_stacks": {"electron_barrier_ev": 1.123, "hole_barrier_ev": 2.538, "percent_with_a_gap": 100.0}, "partly_crystallised": false, "strongest_bragg_peak_of_the_cations": 0.266, "closest_pair_across_without_hydrogen": {"atoms": "Se–O", "angstrom": 2.86}, "hydrogens_on_no_anion": 0, "oxygens_with_two_or_more_hydrogens": 0, "quench_ps": 15.3, "structure_from_learned_potential": {"lattice_angstrom": [[11.424, 0.0, 0.0], [-5.712, 9.894, 0.0], [0.0, 0.0, 23.197]], "sites_fractional": [["W", 0.1705, 0.6747, 0.0786], ["Se", 0.836, 0.3408, 0.0042], ["Se", 0.8352, 0.3382, 0.1475], ["W", 0.3368, 0.0089, 0.0782], ["Se", 0.0049, 0.6754, 0.0073], ["Se", 0.0019, 0.672, 0.1496], ["W", 0.1696, 0.1739, 0.0777], ["Se", 0.8371, 0.8393, 0.0058], ["Se", 0.8351, 0.8401, 0.1492], ["W", 0.3368, 0.5067, 0.0773], ["Se", 0.003, 0.1722, 0.0048], ["Se", 0.0016, 0.1738, 0.1485], ["W", 0.5034, 0.8411, 0.0773], ["Se", 0.1709, 0.509, 0.006], ["Se", 0.1675, 0.5037, 0.1479], ["W", 0.5031, 0.3406, 0.0774], ["Se", 0.1697, 0.0079, 0.0068], ["Se", 0.1702, 0.0083, 0.1502], ["W", 0.6689, 0.673, 0.0774], ["Se", 0.3359, 0.3399, 0.0055], ["Se", 0.3365, 0.3406, 0.1493], ["W", 0.8356, 0.0065, 0.0767], ["Se", 0.5025, 0.6736, 0.0054], ["Se", 0.502, 0.6734, 0.1491], ["W", 0.6694, 0.1732, 0.0761], ["Se", 0.3352, 0.8416, 0.0074], ["Se", 0.3378, 0.8421, 0.1492], ["W", 0.8355, 0.5059, 0.0771], ["Se", 0.5022, 0.1739, 0.0053], ["Se", 0.5052, 0.1752, 0.1491], ["W", 0.0037, 0.8415, 0.0785], ["Se", 0.6697, 0.507, 0.0056], ["Se", 0.6698, 0.5066, 0.1492], ["W", 0.0012, 0.3385, 0.0759], ["Se", 0.669, 0.006, 0.0044], ["Se", 0.6699, 0.0079, 0.1487], ["O", 0.7035, 0.0844, 0.775], ["O", 0.5505, 0.3191, 0.4271], ["O", 0.2789, 0.9377, 0.6271], ["Sc", 0.2404, 0.5424, 0.6212], ["Sc", 0.9111, 0.7961, 0.7107], ["Ga", 0.8386, 0.2522, 0.5235], ["O", 0.6439, 0.3433, 0.7797], ["O", 0.0025, 0.1352, 0.8295], ["O", 0.9703, 0.9778, 0.439], ["O", 0.1198, 0.6166, 0.4581], ["O", 0.6096, 0.3778, 0.3009], ["O", 0.0617, 0.842, 0.5623], ["Ga", 0.8185, 0.1383, 0.3608], ["Sc", 0.3244, 0.7245, 0.3198], ["Sc", 0.2577, 0.075, 0.5769], ["O", 0.2559, 0.1549, 0.6608], ["O", 0.8125, 0.8152, 0.516], ["Ga", 0.993, 0.8519, 0.4894], ["Ga", 0.7564, 0.4747, 0.8363], ["O", 0.0729, 0.0819, 0.5813], ["Sc", 0.7153, 0.5107, 0.4483], ["Sc", 0.7008, 0.9835, 0.6937], ["Sc", 0.293, 0.9799, 0.4164], ["O", 0.5751, 0.0214, 0.6473], ["O", 0.5101, 0.1136, 0.8508], ["Sc", 0.3545, 0.3182, 0.4651], ["Sc", 0.6969, 0.7427, 0.805], ["Ga", 0.1343, 0.2559, 0.5521], ["O", 0.3959, 0.3208, 0.7886], ["O", 0.1469, 0.6163, 0.5636], ["O", 0.9282, 0.1538, 0.5256], ["O", 0.0729, 0.4548, 0.8695], ["Sc", 0.0559, 0.6791, 0.3888], ["Sc", 0.2507, 0.9909, 0.7065], ["Ga", 0.9833, 0.5299, 0.5176], ["Ga", 0.5584, 0.1714, 0.652], ["O", 0.16, 0.2794, 0.7283], ["O", 0.385, 0.1161, 0.3456], ["O", 0.883, 0.6314, 0.6518], ["O", 0.6986, 0.659, 0.4025], ["O", 0.3929, 0.6444, 0.562], ["O", 0.3798, 0.3852, 0.3807], ["Sc", 0.0931, 0.3422, 0.7926], ["Sc", 0.5867, 0.9573, 0.4776], ["O", 0.314, 0.5725, 0.4419], ["O", 0.0666, 0.991, 0.7297], ["O", 0.4244, 0.8592, 0.7701], ["O", 0.6401, 0.5513, 0.8472], ["Ga", 0.7641, 0.2714, 0.7679], ["O", 0.0161, 0.7081, 0.3014], ["Sc", 0.8494, 0.7055, 0.581], ["O", 0.3075, 0.7286, 0.6569], ["O", 0.5009, 0.9297, 0.3063], ["O", 0.6892, 0.8985, 0.8538], ["O", 0.6615, 0.1343, 0.5219], ["O", 0.882, 0.5395, 0.7682], ["O", 0.3241, 0.3077, 0.5568], ["Sc", 0.3526, 0.3341, 0.702], ["O", 0.1565, 0.2862, 0.4714], ["Ga", 0.0556, 0.5705, 0.2747], ["O", 0.3866, 0.5244, 0.6785], ["Sc", 0.1293, 0.7389, 0.6265], ["Ga", 0.9806, 0.1413, 0.4479], ["Ga", 0.5789, 0.6281, 0.6686], ["O", 0.1295, 0.7117, 0.824], ["Sc", 0.848, 0.9775, 0.5755], ["O", 0.4859, 0.6453, 0.7964], ["O", 0.4655, 0.6597, 0.3251], ["O", 0.7697, 0.0435, 0.4309], ["O", 0.6545, 0.3928, 0.5251], ["O", 0.3634, 0.8275, 0.8809], ["O", 0.8939, 0.425, 0.2671], ["Ga", 0.4609, 0.1964, 0.7907], ["O", 0.0625, 0.5328, 0.6724], ["Sc", 0.9357, 0.3354, 0.6535], ["Ga", 0.7726, 0.4017, 0.323], ["Sc", 0.1139, 0.4417, 0.4176], ["Sc", 0.0763, 0.0035, 0.8162], ["O", 0.1024, 0.7827, 0.7126], ["O", 0.7353, 0.2967, 0.6828], ["Ga", 0.4769, 0.3069, 0.353], ["Ga", 0.2855, 0.6759, 0.4995], ["Sc", 0.5254, 0.4033, 0.5768], ["O", 0.4508, 0.133, 0.717], ["O", 0.8909, 0.3869, 0.5777], ["Sc", 0.7367, 0.481, 0.7011], ["O", 0.5144, 0.5106, 0.4868], ["O", 0.8791, 0.569, 0.8926], ["Sc", 0.4604, 0.8541, 0.6012], ["Ga", 0.8248, 0.0341, 0.8093], ["Sc", 0.4867, 0.5896, 0.405], ["O", 0.1271, 0.5527, 0.3481], ["Sc", 0.7704, 0.8556, 0.4134], ["O", 0.5788, 0.7822, 0.4479], ["O", 0.7972, 0.9129, 0.7497], ["O", 0.7028, 0.6453, 0.7264], ["O", 0.2261, 0.674, 0.248], ["O", 0.9956, 0.2419, 0.3807], ["O", 0.0965, 0.8467, 0.4325], ["O", 0.3946, 0.8593, 0.5167], ["Ga", 0.0669, 0.6125, 0.7456], ["O", 0.3058, 0.4597, 0.8663], ["O", 0.8704, 0.8632, 0.6376], ["O", 0.9096, 0.8047, 0.8121], ["O", 0.3226, 0.1177, 0.4862], ["O", 0.7103, 0.2047, 0.3384], ["O", 0.2653, 0.8236, 0.3697], ["Sc", 0.2521, 0.6264, 0.8514], ["Ga", 0.9861, 0.7281, 0.8603], ["O", 0.7818, 0.9673, 0.3293], ["O", 0.5685, 0.7874, 0.6747], ["Sc", 0.06, 0.1229, 0.6707], ["O", 0.1105, 0.3395, 0.6154], ["Sc", 0.5783, 0.6962, 0.5277], ["Ga", 0.2611, 0.8945, 0.8484], ["O", 0.2064, 0.5616, 0.7699], ["O", 0.6421, 0.8917, 0.5584], ["O", 0.7701, 0.3051, 0.8541], ["Ga", 0.4623, 0.4834, 0.8264], ["O", 0.2748, 0.033, 0.8002], ["O", 0.8711, 0.1101, 0.6495], ["O", 0.9403, 0.3766, 0.4688], ["O", 0.8859, 0.6219, 0.5045], ["O", 0.9377, 0.3153, 0.7494], ["Sc", 0.5382, 0.1996, 0.4965], ["O", 0.116, 0.9012, 0.8843], ["O", 0.5004, 0.0427, 0.4276], ["O", 0.5471, 0.4104, 0.6664], ["Sc", 0.3948, 0.6986, 0.7283], ["Sc", 0.5385, 0.9425, 0.8345], ["O", 0.4767, 0.1924, 0.587], ["Ga", 0.5276, 0.0801, 0.3482], ["O", 0.8483, 0.5116, 0.3873], ["O", 0.6359, 0.6159, 0.5948], ["H", 0.8244, 0.9647, 0.2939], ["H", 0.5852, 0.9306, 0.3], ["H", 0.4828, 0.6196, 0.2921], ["H", 0.0849, 0.7922, 0.2851], ["H", 0.0058, 0.4825, 0.875], ["H", 0.2804, 0.4076, 0.9017], ["H", 0.8418, 0.3183, 0.88], ["H", 0.5983, 0.1833, 0.8659]]}, "structure_after_r2scan": {"lattice_angstrom": [[11.424, 0.0, 0.0], [-5.712, 9.894, 0.0], [0.0, 0.0, 23.197]], "sites_fractional": [["W", 0.2419, 0.7282, 0.0711], ["Se", 0.9055, 0.3938, 0.9991], ["Se", 0.9108, 0.3946, 0.1424], ["W", 0.4087, 0.0623, 0.0727], ["Se", 0.0737, 0.7262, 0.9997], ["Se", 0.0752, 0.728, 0.143], ["W", 0.2414, 0.2277, 0.0712], ["Se", 0.9074, 0.8929, 0.9989], ["Se", 0.9086, 0.8952, 0.143], ["W", 0.4088, 0.5612, 0.0702], ["Se", 0.0753, 0.2268, 0.9979], ["Se", 0.0742, 0.2287, 0.1423], ["W", 0.5746, 0.8946, 0.0716], ["Se", 0.2431, 0.5635, 0.9978], ["Se", 0.2416, 0.5599, 0.1414], ["W", 0.5751, 0.3947, 0.0727], ["Se", 0.2431, 0.0618, 0.9997], ["Se", 0.2403, 0.0612, 0.1438], ["W", 0.7409, 0.7274, 0.0718], ["Se", 0.4096, 0.3935, 0.9993], ["Se", 0.4071, 0.395, 0.1435], ["W", 0.9081, 0.061, 0.0705], ["Se", 0.5759, 0.7289, 0.9989], ["Se", 0.5734, 0.7268, 0.1434], ["W", 0.7414, 0.2277, 0.0718], ["Se", 0.4093, 0.8978, 0.0005], ["Se", 0.4071, 0.8932, 0.1442], ["W", 0.907, 0.5605, 0.0714], ["Se", 0.5747, 0.2285, 0.0004], ["Se", 0.5762, 0.2285, 0.145], ["W", 0.075, 0.8946, 0.0709], ["Se", 0.7394, 0.5605, 0.0005], ["Se", 0.7421, 0.5614, 0.1447], ["W", 0.0751, 0.3941, 0.0692], ["Se", 0.7405, 0.0615, 0.9991], ["Se", 0.7423, 0.0609, 0.1434], ["O", 0.7062, 0.0874, 0.7829], ["O", 0.5256, 0.3029, 0.4283], ["O", 0.2583, 0.9215, 0.6284], ["Sc", 0.2232, 0.5279, 0.624], ["Sc", 0.8939, 0.7841, 0.7124], ["Ga", 0.8149, 0.2369, 0.5262], ["O", 0.6305, 0.3324, 0.7814], ["O", 0.9953, 0.1261, 0.83], ["O", 0.9535, 0.9722, 0.4396], ["O", 0.098, 0.6014, 0.46], ["O", 0.5848, 0.3645, 0.303], ["O", 0.0463, 0.8332, 0.562], ["Ga", 0.7953, 0.1232, 0.3619], ["Sc", 0.2965, 0.7089, 0.3191], ["Sc", 0.2361, 0.059, 0.5782], ["O", 0.2365, 0.14, 0.6615], ["O", 0.7968, 0.8061, 0.5173], ["Ga", 0.9802, 0.8573, 0.4914], ["Ga", 0.7424, 0.4646, 0.8391], ["O", 0.0513, 0.0679, 0.5826], ["Sc", 0.6924, 0.4944, 0.4506], ["Sc", 0.6632, 0.9623, 0.7033], ["Sc", 0.2664, 0.9619, 0.4169], ["O", 0.56, 0.0092, 0.6463], ["O", 0.4978, 0.1023, 0.8517], ["Sc", 0.3324, 0.3032, 0.4665], ["Sc", 0.6828, 0.7308, 0.8084], ["Ga", 0.1134, 0.2413, 0.5537], ["O", 0.3811, 0.3055, 0.7893], ["O", 0.1279, 0.6001, 0.5659], ["O", 0.9042, 0.1381, 0.5289], ["O", 0.0547, 0.4399, 0.8704], ["Sc", 0.0294, 0.6619, 0.3912], ["Sc", 0.2335, 0.9788, 0.7069], ["Ga", 0.9626, 0.5133, 0.52], ["Ga", 0.5436, 0.1589, 0.6525], ["O", 0.1459, 0.2685, 0.7285], ["O", 0.3611, 0.1002, 0.3472], ["O", 0.8699, 0.6213, 0.653], ["O", 0.6775, 0.6453, 0.4044], ["O", 0.3739, 0.628, 0.5637], ["O", 0.3554, 0.3702, 0.3827], ["Sc", 0.0838, 0.3312, 0.7944], ["Sc", 0.5648, 0.9409, 0.4782], ["O", 0.2929, 0.5577, 0.4437], ["O", 0.0507, 0.9788, 0.7316], ["O", 0.4824, 0.8696, 0.7595], ["O", 0.6244, 0.5371, 0.8497], ["Ga", 0.7588, 0.2699, 0.7719], ["O", 0.9883, 0.6897, 0.3035], ["Sc", 0.8362, 0.6955, 0.5812], ["O", 0.2934, 0.7152, 0.6599], ["O", 0.4766, 0.9121, 0.3093], ["O", 0.6828, 0.8889, 0.8572], ["O", 0.6385, 0.1182, 0.5223], ["O", 0.8667, 0.524, 0.7695], ["O", 0.3039, 0.2926, 0.5582], ["Sc", 0.336, 0.3178, 0.7029], ["O", 0.1339, 0.2731, 0.4735], ["Ga", 0.0273, 0.5519, 0.2767], ["O", 0.3729, 0.5115, 0.6805], ["Sc", 0.1107, 0.7221, 0.6293], ["Ga", 0.9556, 0.1314, 0.4504], ["Ga", 0.5664, 0.6122, 0.6686], ["O", 0.1139, 0.6995, 0.8271], ["Sc", 0.8223, 0.9647, 0.5808], ["O", 0.4719, 0.63, 0.7993], ["O", 0.4374, 0.6431, 0.3259], ["O", 0.7491, 0.0297, 0.4325], ["O", 0.6303, 0.3723, 0.5255], ["O", 0.3541, 0.815, 0.872], ["O", 0.865, 0.407, 0.268], ["Ga", 0.4496, 0.184, 0.7913], ["O", 0.0477, 0.5203, 0.6745], ["Sc", 0.9179, 0.3189, 0.6562], ["Ga", 0.7463, 0.3847, 0.3248], ["Sc", 0.0926, 0.4273, 0.419], ["Sc", 0.0651, 0.993, 0.8174], ["O", 0.089, 0.7698, 0.7155], ["O", 0.7198, 0.2834, 0.6852], ["Ga", 0.4512, 0.2907, 0.3544], ["Ga", 0.2638, 0.6598, 0.5013], ["Sc", 0.5063, 0.388, 0.5775], ["O", 0.4346, 0.1203, 0.7173], ["O", 0.8708, 0.3708, 0.5808], ["Sc", 0.7233, 0.4687, 0.7022], ["O", 0.4943, 0.4955, 0.4878], ["O", 0.8686, 0.5598, 0.8942], ["Sc", 0.4442, 0.8387, 0.6022], ["Ga", 0.818, 0.0233, 0.8116], ["Sc", 0.4651, 0.576, 0.4057], ["O", 0.1015, 0.5364, 0.3494], ["Sc", 0.7512, 0.8415, 0.4151], ["O", 0.5586, 0.7672, 0.4487], ["O", 0.7796, 0.8983, 0.7519], ["O", 0.6883, 0.6322, 0.7284], ["O", 0.1952, 0.6567, 0.2477], ["O", 0.9719, 0.2293, 0.382], ["O", 0.0697, 0.8303, 0.4341], ["O", 0.3742, 0.8424, 0.5185], ["Ga", 0.0529, 0.5994, 0.748], ["O", 0.2792, 0.4353, 0.8619], ["O", 0.8566, 0.851, 0.639], ["O", 0.8964, 0.7941, 0.8139], ["O", 0.2973, 0.1006, 0.4873], ["O", 0.6853, 0.189, 0.3412], ["O", 0.2378, 0.8059, 0.3708], ["Sc", 0.2343, 0.6089, 0.8551], ["Ga", 0.9731, 0.7196, 0.8628], ["O", 0.7575, 0.9517, 0.3309], ["O", 0.5562, 0.7713, 0.6711], ["Sc", 0.0393, 0.1087, 0.6726], ["O", 0.0925, 0.325, 0.6175], ["Sc", 0.559, 0.6809, 0.5286], ["Ga", 0.2447, 0.8825, 0.8511], ["O", 0.1985, 0.558, 0.7722], ["O", 0.6211, 0.8764, 0.5575], ["O", 0.7546, 0.2991, 0.8586], ["Ga", 0.4466, 0.4673, 0.8278], ["O", 0.262, 0.0169, 0.8003], ["O", 0.8495, 0.0948, 0.6554], ["O", 0.9204, 0.3599, 0.4715], ["O", 0.8613, 0.5994, 0.5084], ["O", 0.9309, 0.3143, 0.7518], ["Sc", 0.5133, 0.1805, 0.4971], ["O", 0.104, 0.8936, 0.8868], ["O", 0.4745, 0.0241, 0.4288], ["O", 0.5329, 0.3998, 0.6674], ["Sc", 0.3868, 0.6837, 0.7291], ["Sc", 0.5392, 0.9382, 0.8356], ["O", 0.4559, 0.1769, 0.5886], ["Ga", 0.5031, 0.0639, 0.3497], ["O", 0.8237, 0.4937, 0.3895], ["O", 0.622, 0.6016, 0.5943], ["H", 0.7969, 0.9465, 0.295], ["H", 0.5601, 0.9106, 0.3043], ["H", 0.4552, 0.6031, 0.293], ["H", 0.0568, 0.7739, 0.2871], ["H", 0.9878, 0.4679, 0.8762], ["H", 0.248, 0.3825, 0.897], ["H", 0.8242, 0.3123, 0.8859], ["H", 0.5848, 0.1737, 0.8675]]}, "definitions": "The barrier for holes is the channel's valence edge less the insulator's, and that for electrons is the insulator's conduction edge less the channel's. By our own rule, the glass's valence edge passes over one filled level for every 20 anions, which in oxides usually puts it 0.2 to 0.7 eV under the highest, and with nitrogen can put it further. Its conduction edge passes over up to as many empty levels that are spread over fewer than ten atoms.", "run_times": ["r²SCAN and HSE06 on the channel in our DFT code, 2 runs (3 to 12 atoms): 24 to 45 s each on 16 vCPUs (AMD EPYC, Intel Xeon).", "melt, quench and vibrations of the glass with PET-MAD, 6 runs (115 atoms): 1,354 to 2,599 s each on 4 vCPUs (AMD EPYC, Intel Xeon).", "r²SCAN relaxation of the glass in our DFT code, 6 runs (115 atoms): 100 to 635 s each on 16 vCPUs (AMD EPYC, Intel Xeon).", "levels of the glass in our DFT code, once with HSE06 and twice with dielectric-dependent PBE0, 6 runs (115 atoms): 388 to 642 s each on 16 vCPUs (AMD EPYC).", "melt and quench of the film with PET-MAD, 16 runs (142 atoms): 1,538 to 1,865 s each on 4 vCPUs (AMD EPYC, Intel Xeon).", "relaxation of the sheet on the film with PET-MAD and D3, 16 runs (178 atoms): 248 to 851 s each on 4 vCPUs (AMD EPYC, Intel Xeon).", "r²SCAN+rVV10 relaxation of the stack in our DFT code, 16 runs (178 atoms): 82 to 169 s each on 16 vCPUs (AMD EPYC, Intel Xeon)."]}